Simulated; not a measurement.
{"formula": "WMo2Te6", "space_group": "P-6m2", "property": "infrared spectrum", "method": {"name": "r²SCAN+rVV10, from the harmonic vibrations at Γ and the Born charges, with the response to a field in r²SCAN", "program": "dft", "known_error": "In our tests of r²SCAN on 200 measured infrared and Raman lines of 41 crystals, half of the frequencies were within 1.6% and nine in ten within 7%, soft ones worst, but no intensity was compared with a measurement."}, "notes": ["By symmetry, the optical modes are 4A1′ + 4E″, seen in Raman spectra alone; 4A2″, seen in infrared spectra alone; and 4E′, seen in both Raman and infrared spectra.", "Only a few kinds of bond are examined in naming a mode's motion, so it may also stretch others.", "The lines are at their harmonic, transverse frequencies. Stability away from Γ wasn't calculated. Intensities are areas, averaged over directions and for a mole of the formula as it's written. A relative one has the largest as 100, and is null where symmetry forbids the line. Brackets give the direction of the field that is absorbed. Only the main shares of the kinetic energy are given.", "The values leave out spin–orbit coupling.", "The remaining notes are on the crystal's structure and ground state.", "Without spin–orbit coupling, a narrow gap in r²SCAN+rVV10 of a compound of Sb, Te, Hg or Tl can be too wide as well as too narrow.", "With spin–orbit coupling a gap in r²SCAN+rVV10 is usually too narrow, so it needn't be nearer the real one than the gap without."], "caution": "Some of these results are doubtful; see the notes after them.", "structure": {"cell": {"a": 3.539, "c": 22.032}, "sites": [["W", "1a", 0, 0, 0], ["Mo", "2h", "1/3", "2/3", 0.3223], ["Te", "2g", 0, 0, 0.2408], ["Te", "2g", 0, 0, 0.4037], ["Te", "2h", "1/3", "2/3", 0.0817]], "relaxed_in": "r²SCAN+rVV10", "starting_structure": "a calculated one from the Alexandria database"}, "values": {"infrared_active_lines": 8, "strongest_line_cm-1": 238, "its_intensity_km_per_mol": 545, "total_intensity_km_per_mol": 702, "highest_polar_longitudinal_frequency_cm-1": 293, "lines": [{"frequency_cm-1": 7, "symmetry": "E″", "relative_intensity": null, "raman_active": true, "kinetic_energy": "Te 73%, Mo 27%"}, {"frequency_cm-1": 19, "symmetry": "E′ (⊥ c)", "relative_intensity": 0, "raman_active": true, "kinetic_energy": "Te 64%, W 26%"}, {"frequency_cm-1": 27, "symmetry": "A1′", "relative_intensity": null, "raman_active": true, "kinetic_energy": "Te 73%, Mo 27%"}, {"frequency_cm-1": 29, "symmetry": "A2″ (∥ c)", "relative_intensity": 0, "raman_active": false, "kinetic_energy": "Te 63%, W 26%"}, {"frequency_cm-1": 119, "symmetry": "E″", "relative_intensity": null, "raman_active": true, "kinetic_energy": "Te 100%"}, {"frequency_cm-1": 119, "symmetry": "E′ (⊥ c)", "relative_intensity": 0, "raman_active": true, "kinetic_energy": "Te 100%"}, {"frequency_cm-1": 124, "symmetry": "E″", "relative_intensity": null, "raman_active": true, "kinetic_energy": "Te 100%"}, {"frequency_cm-1": 175, "symmetry": "A2″ (∥ c)", "relative_intensity": 0, "raman_active": false, "kinetic_energy": "Te 100%"}, {"frequency_cm-1": 176, "symmetry": "A1′", "relative_intensity": null, "raman_active": true, "kinetic_energy": "Te 100%"}, {"frequency_cm-1": 182, "symmetry": "A1′", "relative_intensity": null, "raman_active": true, "kinetic_energy": "Te 100%", "motion": "stretches W–Te"}, {"frequency_cm-1": 199, "symmetry": "E′ (⊥ c)", "relative_intensity": 21, "raman_active": true, "kinetic_energy": "W 58%, Te 42%", "motion": "stretches W–Te"}, {"frequency_cm-1": 238, "symmetry": "E″", "relative_intensity": null, "raman_active": true, "kinetic_energy": "Mo 73%, Te 27%", "motion": "stretches Mo–Te"}, {"frequency_cm-1": 238, "symmetry": "E′ (⊥ c)", "relative_intensity": 100, "raman_active": true, "kinetic_energy": "Mo 73%, Te 27%", "motion": "stretches Mo–Te"}, {"frequency_cm-1": 246, "symmetry": "A2″ (∥ c)", "relative_intensity": 2, "raman_active": false, "kinetic_energy": "W 58%, Te 42%", "motion": "stretches W–Te"}, {"frequency_cm-1": 292, "symmetry": "A2″ (∥ c)", "relative_intensity": 6, "raman_active": false, "kinetic_energy": "Mo 73%, Te 27%", "motion": "stretches Mo–Te"}, {"frequency_cm-1": 293, "symmetry": "A1′", "relative_intensity": null, "raman_active": true, "kinetic_energy": "Mo 73%, Te 27%", "motion": "stretches Mo–Te"}]}, "ground_state": {"method": "r²SCAN+rVV10", "program": "dft", "energy_above_hull_meV_per_atom": 22, "magnetic_order": "none"}, "notes_on_the_results": {"notes": ["The Born charges, as means over directions and each element's atoms, are −2.02 for W, −2.44 for Mo and 1.15 for Te. A line's dipole needn't follow from the mean Born charges, since their principal values run from −2.53 to −1.00 for W, from −3.12 to −1.07 for Mo and from 0.48 to 1.56 for Te.", "The lowest vibration at Γ, at 7 cm⁻¹, is too near zero to tell whether the crystal would distort.", "In this method a strain lowers the structure's energy, so it is mechanically unstable, and these values are for it undistorted."]}, "run_times": {"this_property": ["r²SCAN+rVV10 finite-difference Γ-point phonons with their ground state (9 atoms, 162 k-points): 3.3 min on 16 vCPUs (Intel Xeon).", "r²SCAN DFPT permittivity and Born charges with their ground state (9 atoms, 162 k-points, 1,600-point k-mesh for the field's response in a reduced basis): 6.7 min on 16 vCPUs (Intel Xeon).", "Together these used 2.7 vCPU-hours."]}}